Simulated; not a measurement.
{"formula": "Ba2InSn7", "space_group": "P-4m2", "property": "Bader charges", "method": {"name": "r²SCAN, with Bader's analysis of the density", "program": "our DFT code", "known_error": "In our tests on over 100 crystals, our DFT code's and VASP's mean charges of an element differed by 0.01 e in the median, and by about 0.3 e at most, in perchlorates, where our DFT code's match a calculation with all the electrons."}, "notes": ["Sites are numbered by element in the order of the structure's list, and are given only where an element's atoms differ by 0.05 e or more.", "A Bader charge is not an oxidation state: in a salt it's usually smaller, and in an alloy it also counts how the atoms share the space.", "Our own script averages the atoms' charges, and gives any maximum of the density on a bond between two like atoms of a non-metal or metalloid to those atoms.", "Electrons between the atoms, as in an electride, count as an atom's unless the density has a maximum there.", "The values leave out spin–orbit coupling.", "The remaining notes are on the crystal's structure and ground state.", "r²SCAN puts grey tin, the reference for Sn, about 0.1 eV per atom too far below white tin, the metal (against the real difference in Mehl et al., arXiv:2010.07168). So a metal's formation energy can be about 0.1 eV too high for each Sn atom, as our fit to measured intermetallics also finds, with a wide scatter. That changes its energy above the hull only where elemental Sn is a competing phase."], "values": {"mean_charges_e": {"Ba": 1.31, "In": -0.17, "Sn": -0.35}, "charges_of_unlike_sites_e": {"Sn1": -0.44, "Sn2": -0.42, "Sn3": -0.43, "Sn4": -0.23, "Sn5": -0.35}, "mean_basin_volumes_Å3": {"Ba": 30.8, "In": 31.2, "Sn": 33.1}}, "structure": {"cell": {"a": 5.568, "c": 10.468}, "sites": [["Ba", "2g", 0, 0.5, 0.2494], ["In", "1a", 0, 0, 0], ["Sn", "1b", 0.5, 0.5, 0], ["Sn", "1c", 0.5, 0.5, 0.5], ["Sn", "1d", 0, 0, 0.5], ["Sn", "2g", 0, 0.5, 0.609], ["Sn", "2g", 0, 0.5, 0.8877]], "relaxed_in": "r²SCAN", "starting_structure": "a calculated one from the Alexandria database"}, "ground_state": {"method": "r²SCAN", "program": "our DFT code", "energy_above_hull_meV_per_atom": 83, "magnetic_order": "none"}, "run_times": {"this_property": ["Our DFT code, r²SCAN single point with Bader charges (10 atoms, 294 k-points): 46 s on 4 vCPUs (AMD EPYC)."]}}